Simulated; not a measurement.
{"formula": "Pd9Pt2Zn", "space_group": "P4/mmm", "property": "relaxed structure and formation energy", "method": {"name": "r²SCAN", "program": "dft", "known_error": "On alloys and other crystals with few anions or none in our tests, it missed measured formation enthalpies by 0.05 eV per atom and volumes by 1.5% on average. Its competing phases and elements may have used any of our builds. Put on one zero, their energies agreed within 0.13 meV per atom in nine of ten, but about one magnetic run in fifty ended in another state."}, "notes": ["A learned potential took the relaxation's first steps, and DFT finished it. No distortion of lower symmetry was looked for, except any that an order of spins or orbitals brings, so the crystal may be unstable against one.", "The values with spin–orbit coupling rest on a further run, with no atom moved and the spins started along c. All the others leave it out.", "The hull is built from a list of measured and predicted phases of these elements, in the same method. Most of those were relaxed by a learned potential and then loosely by DFT, which in a few left the potential's cell as it was.", "In our tests the cohesive energies of 22 transition metals missed by 0.4 eV per atom on average, and a compound carries its elements' errors in proportion.", "The states at the Fermi level are averaged over about 0.1 eV.", "A label such as Pd1 counts that element's sites, in the structure's order.", "The formation energy is relative to fcc Pd (ferromagnetic in r²SCAN, unlike the real metal; the moments lower that metal by about 10 meV per Pd atom), fcc Pt and hcp Zn.", "Our list of phases has no other structure of this formula, so none was compared."], "caution": "Some of these results are doubtful; see the notes after them.", "structure": {"cell": {"a": 3.891, "c": 11.769}, "sites": [["Pd", "1a", 0, 0, 0], ["Pd", "2e", 0, 0.5, 0.5], ["Pd", "2g", 0, 0, 0.3301], ["Pd", "4i", 0, 0.5, 0.1623], ["Pt", "2h", 0.5, 0.5, 0.3334], ["Zn", "1c", 0.5, 0.5, 0]], "relaxed_in": "r²SCAN", "before_relaxation": {"source": "a calculated one from the Alexandria database", "space_group": "P4/mmm", "cell": {"a": 3.928, "c": 11.864}, "sites": [["Pd", "1a", 0, 0, 0], ["Pd", "2e", 0, 0.5, 0.5], ["Pd", "2g", 0, 0, 0.3305], ["Pd", "4i", 0, 0.5, 0.1632], ["Pt", "2h", 0.5, 0.5, 0.3337], ["Zn", "1c", 0.5, 0.5, 0]]}}, "values": {"formation_energy_eV_per_atom": -0.129, "energy_above_hull_meV_per_atom": 13, "cohesive_energy_eV_per_atom": 4.27, "band_gap_eV": 0.0, "states_at_fermi_level_per_eV_per_atom": 1.24, "unenhanced_sommerfeld_coefficient_mJ_per_K2_per_mol_of_atoms": 2.93, "density_g_per_cm3": 13.18, "volume_Å3_per_atom": 14.84, "magnetic_order": "ferromagnetic", "kind_of_order_is_decided_in_this_method": false, "net_moment_μB_per_formula_unit": 2.83, "formation_energy_with_spin_orbit_eV_per_atom": -0.132, "band_gap_with_spin_orbit_eV": 0.0, "states_at_fermi_level_with_spin_orbit_per_eV_per_atom": 1.38, "dimensions_of_bonding": 3, "is_polar": false, "nearest_neighbours_Å": {"Pd–Pd": 2.73, "Pd–Zn": 2.73, "Pd–Pt": 2.75}, "neighbours": {"Pd1": "8 Pd at 2.73 Å and 4 Zn at 2.75 Å [cuboctahedron]", "Pd2": "8 Pd (4 at 2.75 and 4 at 2.79 Å) and 4 Pt at 2.76 Å [cuboctahedron]", "Pd3": "4 Pt at 2.75 Å and 8 Pd (4 at 2.77 and 4 at 2.79 Å) [cuboctahedron]", "Pd4": "8 Pd (2 at 2.73, 4 at 2.75 and 2 at 2.77 Å), 2 Zn at 2.73 Å and 2 Pt at 2.80 Å [cuboctahedron]", "Pt": "12 Pd (4 at 2.75, 4 at 2.76 and 4 at 2.80 Å) [cuboctahedron]", "Zn": "12 Pd (8 at 2.73 and 4 at 2.75 Å) [cuboctahedron]"}, "shortest_distances_of_other_pairs_Å": {"Pt–Pt": 3.89, "Zn–Zn": 3.89, "Pt–Zn": 3.92}, "lowest_mixture_of_other_formulas": [{"formula": "Pd6PtZn", "space_group": "Fm-3m", "share_of_atoms": 0.667, "formation_energy_eV_per_atom": -0.2, "structure_is_by_analogy": true}, {"formula": "Pd3Pt", "space_group": "Cmmm", "share_of_atoms": 0.333, "formation_energy_eV_per_atom": -0.026, "structure_is_by_analogy": true}], "energy_above_that_mixture_meV_per_atom": 13}, "notes_on_the_results": {"notes": ["The relaxed crystal is itself among the listed phases, one from Alexandria.", "The magnetic order is undecided, since the lowest states are too close to rank with confidence. DFT often gives a metal weak moments that the real one lacks, so this one's may not be real.", "Spin–orbit coupling takes its largest spin moment from 0.42 to 0.18 μB."]}, "run_times": {"relaxation_and_ground_state": ["The learned potential PET-MAD, first guess at the structure, which DFT may not use (12 atoms): 16 s on 4 vCPUs (AMD EPYC).", "r²SCAN single point, 13 runs (12 atoms): from 12 s (256 k-points, light settings) to 36 s (256 k-points, spin-polarised, light settings) on 4 vCPUs (AMD EPYC), summing to 5.6 min.", "r²SCAN single point, 5 runs (spin-polarised): from 15 s (12 atoms, 256 k-points, light settings) to 60 s (24 atoms, 324 k-points) on 16 vCPUs (AMD EPYC), summing to 2.2 min.", "r²SCAN relaxation, 2 runs (12 atoms, 5 steps): 16 s (200 k-points, spin-polarised) and 16 s (648 k-points) on 16 vCPUs (AMD EPYC).", "r²SCAN single point with band energies (12 atoms, 648 k-points, bands at 126 k-points, spin-polarised): 31 s on 16 vCPUs (AMD EPYC).", "r²SCAN single point with density of states (12 atoms, 128 k-points, 1,024-point k-mesh for the density of states, spin-polarised): 19 s on 16 vCPUs (AMD EPYC).", "r²SCAN+SOC single point with density of states (12 atoms, 128 k-points, 1,024-point k-mesh for the density of states): 49 s on 16 vCPUs (AMD EPYC).", "Together these used 94 vCPU-minutes."]}}